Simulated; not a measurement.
{"material": "ScNi on InAlAs₂(110)", "family": "metallic compounds on III–V and II–VI semiconductors", "design": {"semiconductor": "InAlAs2", "face": "(110)", "contact": "ScNi"}, "name": "ScNi on InAlAs₂(110)", "semiconductor": "InAlAs2", "semiconductor_face": "(110)", "contact": "ScNi", "contact_structure": "relaxed from COD 1523178", "contact_space_group": "Pm-3m", "spin": "none, so any magnetic order is left out", "terminating_element": null, "segregated_element": null, "method": "Periodic cells of alternating semiconductor and contact, each with two interfaces and its own orientation of the contact, which takes the strain. The learned potential PET-MAD chose each cell's endings and arrangement. Our DFT code then relaxed all but the semiconductor's middle in r²SCAN (PAW, 480 eV). A barrier joins r²SCAN's Fermi level to the bulk's HSE06 band edges through the electrostatic potential in that middle, with spin–orbit coupling in the valence edge. It and the interface energy are means of the cell's two interfaces. The interface energy is against the bulk semiconductor and the strained contact, whose strain energy is the learned potential's, at the chemical potentials given, which are in the middle of any range that is left free, and against the pure element for any added atoms. That with no reservoir has each cell at the potentials that favour it least, of those that the two crystals allow with the difference between the two mixed elements held as given. A relaxation has settled once its forces are under 0.12 eV/Å and the next step promises under 0.03 eV, or once they are under 0.35 eV/Å and two steps have gained under 0.03 eV.", "check_against_measurements": {"summary": "This method failed its comparison with measurements on such contacts. Against 47 published barriers of cleanly laid contacts on III–V crystals, nearly all pure metals and two on an antimony-covered face, it was 0.30 eV off (root mean square), and 0.19 eV too low on average. The difference between two contacts on one crystal was 0.22 eV off, which is worse than the 0.17 eV of predicting none, though the difference between two semiconductors under one metal did beat that. These compounds, the ordered alloys and interface energies are unchecked. So these values are this method's, and aren't known to be a real contact's.", "properties": {}}, "notes": ["arsenic's chemical potential is against its layers as r²SCAN relaxed them, which lie much further apart than in grey arsenic", "every interface is clean and at 0 K; the search lets the outer 3 to 4 Å of each crystal mix, which for a reactive metal can take up most or all of the contact, as that may be only 11 Å thick", "the search is short and can miss the lowest arrangement, and the barriers have no image lowering or band bending", "the k-mesh is shifted to leave out the zone's centre, so states at a band's very edge aren't sampled; a negative barrier means that the Fermi level lies in the band, and its size is rough", "VASP supplied the band edges' small steps from the k-mesh to the true extrema, and the spin–orbit shift", "the two mixed elements' chemical potentials differ as the energies of formation of InAs and AlAs do, or as nearly as the contact allows", "InAlAs₂ is an ordered crystal, which stands for the alloy with equal parts"], "caution": "Some of these results are doubtful; see the notes after them.", "electron_barrier_eV": 0.15, "hole_barrier_eV": 1.21, "hse06_band_gap_eV": 1.36, "interface_energy_J_per_m2": -0.5, "interface_energy_with_no_reservoir_J_per_m2": 0.05, "values_are": "means over the cells", "cells_without_a_result": 0, "barrier_standard_error_eV": 0.09, "barrier_standard_error_is": "from the difference between a cell's two interfaces", "chemical_potentials_against_the_elements_eV": {"In": -0.37, "Al": -0.85, "As": -0.37, "Sc": -0.49, "Ni": -0.49}, "cells": [{"contact_face": "(100)", "contact_strains_percent": [5.7, -6.2], "area_angstrom2": 98.1, "formula": "Al22As52In24Ni40Sc50", "electron_barrier_eV": 0.2, "hole_barrier_eV": 1.16, "interface_energy_J_per_m2": -0.43, "rough_electron_barriers_at_the_semiconductors_upper_and_lower_faces_from_the_field_in_its_middle_eV": [0.37, 0.03], "depth_of_the_deepest_atom_whose_bonding_differs_from_the_bulks_angstrom": 4.0, "k_mesh": [4, 2, 1], "largest_force_eV_per_angstrom": 0.111, "relaxation_settled": true, "thickest_mixed_layer_angstrom": 4.9, "contact_atoms": 90, "contact_atoms_over_3.6_angstrom_from_the_semiconductors": 41, "structure_from_the_learned_potential": {"lattice_angstrom": [[0.0, 5.901, 0.0], [-16.622, 0.0, 0.0], [-5.303, -1.955, 39.518]], "species": ["Sc", "Sc", "Sc", "Sc", "Sc", "Sc", "Sc", "Sc", "Sc", "Sc", "Ni", "Ni", "Ni", "Ni", "Ni", "Ni", "Ni", "Ni", "Ni", "As", "Ni", "As", "As", "Sc", "Sc", "Sc", "Sc", "Al", "Sc", "Sc", "As", "Sc", "Sc", "As", "Sc", "As", "As", "In", "In", "In", "As", "In", "As", "Al", "Al", "Al", "Al", "As", "As", "As", "As", "As", "As", "As", "In", "In", "In", "In", "Al", "As", "Al", "As", "Al", "As", "Al", "As", "As", "As", "As", "As", "In", "In", "In", "In", "Al", "As", "Al", "As", "Al", "As", "Al", "As", "As", "As", "As", "As", "In", "In", "In", "In", "Al", "As", "Al", "As", "Al", "As", "Al", "As", "As", "As", "As", "In", "As", "In", "In", "In", "Al", "Al", "As", "Al", "As", "Al", "As", "As", "Sc", "As", "As", "As", "In", "Sc", "Sc", "Al", "In", "In", "In", "As", "As", "Sc", "Sc", "As", "Sc", "Sc", "Sc", "Sc", "Sc", "As", "Ni", "Sc", "Ni", "As", "Ni", "Ni", "Ni", "Ni", "Ni", "Ni", "Ni", "Ni", "Sc", "Sc", "Sc", "Sc", "Sc", "Sc", "Sc", "Sc", "Sc", "Sc", "Ni", "Ni", "Ni", "Ni", "Ni", "Ni", "Ni", "Ni", "Ni", "Ni", "Sc", "Sc", "Sc", "Sc", "Sc", "Sc", "Sc", "Sc", "Sc", "Sc", "Ni", "Ni", "Ni", "Ni", "Ni", "Ni", "Ni", "Ni", "Ni", "Ni"], "cartesian_positions_angstrom": [[-13.41, 3.901, -15.582], [-0.146, 1.297, -15.624], [-6.731, 1.349, -15.341], [-9.942, 4.183, -15.216], [-6.685, 4.323, -15.262], [-3.353, 4.195, -15.273], [-3.443, 1.279, -15.284], [-0.151, 4.314, -15.22], [-13.484, 1.039, -14.899], [-10.034, 1.113, -14.902], [-15.372, 2.72, -13.812], [-8.12, 5.774, -13.512], [-5.212, 2.962, -13.708], [-12.094, 5.057, -13.742], [-8.183, 2.912, -13.648], [-5.048, 5.602, -13.629], [-1.524, 2.43, -13.646], [-11.165, 2.837, -13.536], [-1.922, 5.738, -13.606], [-14.587, 4.911, -13.381], [-16.25, 0.603, -13.199], [-3.636, 1.335, -12.454], [-11.767, 0.908, -12.325], [-3.466, 4.204, -12.034], [-6.469, 1.381, -12.21], [-10.024, 4.705, -11.943], [-0.258, 4.1, -12.063], [-9.4, 1.758, -12.041], [-13.095, 3.149, -11.996], [-6.794, 4.315, -11.899], [-15.454, 2.026, -11.41], [-1.254, 0.956, -11.19], [-13.95, 5.938, -10.978], [-8.339, 4.787, -9.522], [-4.144, 1.406, -9.799], [-4.363, 4.515, -9.382], [-12.27, 4.445, -9.454], [-1.863, 3.418, -9.532], [-6.71, 2.69, -9.438], [-10.124, 2.662, -9.531], [-16.356, 4.988, -9.362], [-14.507, 3.062, -9.085], [-2.14, 1.478, -7.477], [-8.302, 5.846, -7.29], [-4.154, 5.812, -7.241], [-12.392, 5.816, -7.314], [-0.058, 6.016, -7.196], [-6.216, 1.312, -7.252], [-10.361, 1.325, -7.29], [-14.502, 1.292, -7.216], [-12.467, 4.554, -5.194], [-8.311, 4.554, -5.194], [-4.156, 4.554, -5.194], [0.0, 4.554, -5.194], [-14.545, 2.951, -5.194], [-10.389, 2.951, -5.194], [-6.233, 2.951, -5.194], [-2.078, 2.951, -5.194], [-12.467, 0.0, -3.117], [-14.545, 1.348, -3.117], [-8.311, 0.0, -3.117], [-10.389, 1.348, -3.117], [-4.156, 0.0, -3.117], [-6.233, 1.348, -3.117], [0.0, 0.0, -3.117], [-2.078, 1.348, -3.117], [-12.467, 4.554, -1.039], [-8.311, 4.554, -1.039], [-4.156, 4.554, -1.039], [0.0, 4.554, -1.039], [-14.545, 2.951, -1.039], [-10.389, 2.951, -1.039], [-6.233, 2.951, -1.039], [-2.078, 2.951, -1.039], [-12.467, 0.0, 1.039], [-14.545, 1.348, 1.039], [-8.311, 0.0, 1.039], [-10.389, 1.348, 1.039], [-4.156, 0.0, 1.039], [-6.233, 1.348, 1.039], [0.0, 0.0, 1.039], [-2.078, 1.348, 1.039], [-12.467, 4.554, 3.117], [-8.311, 4.554, 3.117], [-4.156, 4.554, 3.117], [0.0, 4.554, 3.117], [-14.545, 2.951, 3.117], [-10.389, 2.951, 3.117], [-6.233, 2.951, 3.117], [-2.078, 2.951, 3.117], [-12.467, 0.0, 5.194], [-14.545, 1.348, 5.194], [-8.311, 0.0, 5.194], [-10.389, 1.348, 5.194], [-4.156, 0.0, 5.194], [-6.233, 1.348, 5.194], [0.0, 0.0, 5.194], [-2.078, 1.348, 5.194], [-8.299, 4.519, 7.218], [-16.59, 4.554, 7.236], [-12.483, 4.495, 7.299], [-2.065, 3.022, 7.196], [-4.167, 4.576, 7.318], [-6.231, 2.978, 7.206], [-10.379, 2.929, 7.294], [-14.547, 2.872, 7.369], [-0.035, 5.956, 9.244], [-8.131, 5.771, 9.295], [-10.291, 1.162, 9.269], [-12.469, 5.86, 9.348], [-2.201, 1.524, 9.314], [-4.193, 5.952, 9.416], [-6.251, 1.478, 9.383], [-14.558, 1.399, 9.624], [-4.548, 3.203, 10.615], [0.008, 4.579, 11.218], [-7.031, 4.573, 11.256], [-12.095, 4.9, 11.64], [-9.946, 1.776, 11.757], [-1.124, 2.222, 11.59], [-14.558, 5.994, 12.071], [-6.939, 2.008, 11.934], [-4.279, 6.176, 12.25], [-13.193, 2.644, 12.591], [-9.51, 4.618, 12.624], [-3.202, 3.417, 12.887], [0.237, 1.665, 13.733], [-0.536, 4.878, 13.824], [-6.908, 5.43, 13.839], [-14.511, 4.568, 14.522], [-9.127, 1.994, 14.496], [-11.735, 5.196, 14.557], [-5.257, 2.135, 14.575], [-3.653, 5.109, 15.009], [-2.083, 2.125, 14.937], [-11.76, 2.186, 15.255], [-9.048, 5.067, 15.157], [-14.283, 1.256, 15.333], [-16.082, 3.123, 15.759], [-7.228, 3.556, 15.846], [-0.245, 0.792, 16.25], [-1.395, 4.597, 16.126], [-7.276, 0.996, 16.092], [-13.553, 3.607, 16.415], [-10.5, 0.626, 16.557], [-10.73, 3.833, 16.596], [-3.776, 1.108, 16.75], [-3.629, 3.518, 16.882], [-5.537, 5.276, 17.597], [-15.577, 5.022, 17.697], [-8.692, 5.16, 17.784], [-8.884, 2.25, 17.843], [-12.31, 5.213, 18.01], [-2.251, 5.423, 18.261], [-1.561, 2.456, 17.889], [-5.741, 2.353, 17.91], [-15.231, 2.131, 18.176], [-12.137, 2.203, 18.112], [-7.222, 3.768, 19.562], [-3.862, 3.656, 19.421], [-0.308, 3.824, 19.685], [-13.819, 3.742, 19.679], [-10.45, 3.785, 19.387], [-7.191, 0.783, 19.389], [-3.976, 1.023, 19.372], [-0.28, 0.668, 19.653], [-13.834, 0.684, 19.739], [-10.393, 0.699, 19.381], [-5.611, 2.304, 21.075], [-2.166, 2.262, 20.893], [-15.526, 2.199, 21.271], [-12.15, 2.229, 21.168], [-8.899, 2.266, 21.011], [-5.363, 5.24, 20.813], [-2.022, 5.23, 21.38], [-15.362, 5.134, 21.288], [-11.983, 5.192, 21.093], [-8.74, 5.236, 21.026], [-7.221, 3.742, 22.589], [-3.79, 3.652, 22.431], [-0.47, 3.711, 22.928], [-13.685, 3.76, 22.704], [-10.318, 3.76, 22.684], [-7.153, 0.808, 22.593], [-3.921, 0.868, 22.464], [-0.241, 0.537, 22.974], [-13.754, 0.729, 22.743], [-10.338, 0.804, 22.704]]}, "structure_relaxed_in_r2scan": {"lattice_angstrom": [[0.0, 5.901, 0.0], [-16.622, 0.0, 0.0], [-5.32, -1.929, 39.613]], "species": ["Sc", "Sc", "Sc", "Sc", "Sc", "Sc", "Sc", "Sc", "Sc", "Sc", "Ni", "Ni", "Ni", "Ni", "Ni", "Ni", "Ni", "Ni", "Ni", "As", "Ni", "As", "As", "Sc", "Sc", "Sc", "Sc", "Al", "Sc", "Sc", "As", "Sc", "Sc", "As", "Sc", "As", "As", "In", "In", "In", "As", "In", "As", "Al", "Al", "Al", "Al", "As", "As", "As", "As", "As", "As", "As", "In", "In", "In", "In", "Al", "As", "Al", "As", "Al", "As", "Al", "As", "As", "As", "As", "As", "In", "In", "In", "In", "Al", "As", "Al", "As", "Al", "As", "Al", "As", "As", "As", "As", "As", "In", "In", "In", "In", "Al", "As", "Al", "As", "Al", "As", "Al", "As", "As", "As", "As", "In", "As", "In", "In", "In", "Al", "Al", "As", "Al", "As", "Al", "As", "As", "Sc", "As", "As", "As", "In", "Sc", "Sc", "Al", "In", "In", "In", "As", "As", "Sc", "Sc", "As", "Sc", "Sc", "Sc", "Sc", "Sc", "As", "Ni", "Sc", "Ni", "As", "Ni", "Ni", "Ni", "Ni", "Ni", "Ni", "Ni", "Ni", "Sc", "Sc", "Sc", "Sc", "Sc", "Sc", "Sc", "Sc", "Sc", "Sc", "Ni", "Ni", "Ni", "Ni", "Ni", "Ni", "Ni", "Ni", "Ni", "Ni", "Sc", "Sc", "Sc", "Sc", "Sc", "Sc", "Sc", "Sc", "Sc", "Sc", "Ni", "Ni", "Ni", "Ni", "Ni", "Ni", "Ni", "Ni", "Ni", "Ni"], "cartesian_positions_angstrom": [[-13.417, 3.886, -15.656], [-0.029, 1.241, -15.558], [-6.709, 1.324, -15.365], [-9.958, 4.162, -15.25], [-6.698, 4.286, -15.317], [-3.339, 4.164, -15.26], [-3.4, 1.23, -15.267], [-0.088, 4.221, -15.31], [-13.405, 1.033, -14.967], [-10.04, 1.11, -15.0], [-15.306, 2.726, -13.774], [-8.115, 5.782, -13.572], [-5.256, 2.96, -13.684], [-12.065, 5.004, -13.821], [-8.167, 2.89, -13.657], [-5.17, 5.643, -13.696], [-1.506, 2.409, -13.71], [-11.146, 2.812, -13.592], [-1.746, 5.698, -13.741], [-14.542, 4.916, -13.444], [-16.11, 0.644, -13.134], [-3.641, 1.462, -12.476], [-11.755, 0.867, -12.435], [-3.493, 4.435, -12.061], [-6.5, 1.372, -12.178], [-10.035, 4.702, -11.98], [-0.238, 4.133, -12.148], [-9.429, 1.736, -12.055], [-13.062, 3.129, -12.049], [-6.809, 4.314, -11.942], [-15.441, 2.079, -11.344], [-1.242, 0.982, -11.275], [-13.987, 5.929, -11.037], [-8.336, 4.777, -9.524], [-4.044, 1.51, -9.8], [-4.368, 4.565, -9.371], [-12.29, 4.489, -9.446], [-1.848, 3.532, -9.68], [-6.667, 2.733, -9.407], [-10.176, 2.672, -9.585], [-16.315, 5.018, -9.349], [-14.503, 3.095, -9.02], [-2.165, 1.481, -7.447], [-8.305, 5.855, -7.314], [-4.137, 5.829, -7.232], [-12.393, 5.835, -7.317], [-0.09, 6.032, -7.2], [-6.213, 1.311, -7.24], [-10.36, 1.347, -7.307], [-14.511, 1.287, -7.179], [-12.467, 4.554, -5.194], [-8.311, 4.554, -5.194], [-4.156, 4.554, -5.194], [0.0, 4.554, -5.194], [-14.545, 2.951, -5.194], [-10.389, 2.951, -5.194], [-6.233, 2.951, -5.194], [-2.078, 2.951, -5.194], [-12.467, 0.0, -3.117], [-14.545, 1.348, -3.117], [-8.311, 0.0, -3.117], [-10.389, 1.348, -3.117], [-4.156, 0.0, -3.117], [-6.233, 1.348, -3.117], [0.0, 0.0, -3.117], [-2.078, 1.348, -3.117], [-12.467, 4.554, -1.039], [-8.311, 4.554, -1.039], [-4.156, 4.554, -1.039], [0.0, 4.554, -1.039], [-14.545, 2.951, -1.039], [-10.389, 2.951, -1.039], [-6.233, 2.951, -1.039], [-2.078, 2.951, -1.039], [-12.467, 0.0, 1.039], [-14.545, 1.348, 1.039], [-8.311, 0.0, 1.039], [-10.389, 1.348, 1.039], [-4.156, 0.0, 1.039], [-6.233, 1.348, 1.039], [0.0, 0.0, 1.039], [-2.078, 1.348, 1.039], [-12.467, 4.554, 3.117], [-8.311, 4.554, 3.117], [-4.156, 4.554, 3.117], [0.0, 4.554, 3.117], [-14.545, 2.951, 3.117], [-10.389, 2.951, 3.117], [-6.233, 2.951, 3.117], [-2.078, 2.951, 3.117], [-12.467, 0.0, 5.194], [-14.545, 1.348, 5.194], [-8.311, 0.0, 5.194], [-10.389, 1.348, 5.194], [-4.156, 0.0, 5.194], [-6.233, 1.348, 5.194], [0.0, 0.0, 5.194], [-2.078, 1.348, 5.194], [-8.276, 4.512, 7.158], [-16.544, 4.516, 7.206], [-12.466, 4.504, 7.289], [-2.061, 3.036, 7.212], [-4.146, 4.611, 7.327], [-6.187, 2.969, 7.265], [-10.365, 2.939, 7.33], [-14.515, 2.851, 7.388], [0.044, 5.865, 9.248], [-8.206, 5.909, 9.141], [-10.298, 1.284, 9.399], [-12.391, 5.869, 9.351], [-2.006, 1.407, 9.219], [-4.044, 6.007, 9.46], [-6.159, 1.468, 9.437], [-14.499, 1.332, 9.597], [-5.088, 3.622, 10.891], [0.023, 4.45, 11.224], [-7.626, 4.447, 11.015], [-12.124, 4.938, 11.684], [-10.006, 1.298, 12.08], [-1.304, 2.194, 11.613], [-14.648, 5.954, 12.132], [-7.126, 2.033, 11.929], [-3.887, 6.176, 12.377], [-13.536, 2.774, 12.446], [-9.712, 4.1, 12.714], [-3.357, 3.382, 12.893], [0.125, 1.662, 13.733], [-0.815, 4.88, 13.77], [-7.076, 5.385, 13.465], [-14.657, 4.632, 14.557], [-8.89, 1.959, 14.711], [-11.728, 5.31, 14.54], [-5.445, 2.074, 14.469], [-4.133, 4.972, 15.054], [-2.257, 1.994, 14.896], [-11.767, 2.209, 15.073], [-9.06, 5.102, 15.061], [-14.308, 1.368, 15.24], [-16.242, 3.146, 15.747], [-6.95, 3.96, 15.802], [-0.286, 0.781, 16.155], [-1.612, 4.662, 16.035], [-6.856, 0.478, 15.92], [-13.547, 3.649, 16.349], [-10.517, 0.715, 16.543], [-10.673, 3.728, 16.495], [-3.833, 0.966, 16.75], [-3.674, 3.43, 16.897], [-5.497, 5.166, 17.959], [-15.611, 5.035, 17.588], [-8.714, 5.201, 17.726], [-8.82, 2.262, 17.856], [-12.215, 5.186, 17.974], [-2.221, 5.344, 18.24], [-1.605, 2.383, 17.806], [-5.774, 2.219, 17.753], [-15.263, 2.152, 18.091], [-12.143, 2.204, 18.037], [-7.262, 3.732, 19.59], [-3.856, 3.647, 19.499], [-0.268, 3.769, 19.667], [-13.809, 3.743, 19.585], [-10.406, 3.739, 19.358], [-7.244, 0.765, 19.514], [-3.939, 0.912, 19.432], [-0.243, 0.687, 19.643], [-13.808, 0.695, 19.652], [-10.358, 0.74, 19.346], [-5.591, 2.268, 21.022], [-2.109, 2.231, 20.871], [-15.404, 2.205, 21.24], [-12.106, 2.24, 21.155], [-8.888, 2.257, 21.102], [-5.455, 5.201, 21.004], [-2.028, 5.193, 21.365], [-15.351, 5.145, 21.249], [-12.014, 5.191, 21.12], [-8.815, 5.214, 21.094], [-7.186, 3.738, 22.676], [-3.8, 3.629, 22.427], [-0.405, 3.676, 22.901], [-13.718, 3.761, 22.769], [-10.308, 3.757, 22.824], [-7.126, 0.778, 22.698], [-3.9, 0.836, 22.396], [-0.232, 0.581, 22.938], [-13.766, 0.734, 22.773], [-10.33, 0.807, 22.802]]}}, {"contact_face": "(100)", "contact_strains_percent": [-1.0, -6.2], "area_angstrom2": 73.6, "formula": "Al16As37In15Ni32Sc37", "electron_barrier_eV": 0.17, "hole_barrier_eV": 1.19, "interface_energy_J_per_m2": -0.35, "k_mesh": [4, 2, 1], "largest_force_eV_per_angstrom": 0.036, "relaxation_settled": true, "thickest_mixed_layer_angstrom": 2.2, "contact_atoms": 69, "contact_atoms_over_3.6_angstrom_from_the_semiconductors": 39, "structure_from_the_learned_potential": {"lattice_angstrom": [[0.0, 5.901, 0.0], [-12.467, 0.0, 0.0], [2.739, 2.928, 37.467]], "species": ["Sc", "Sc", "Sc", "Sc", "Sc", "Sc", "Sc", "Sc", "Ni", "Ni", "Ni", "Ni", "Ni", "Ni", "As", "Ni", "Ni", "Al", "Sc", "Sc", "Sc", "Sc", "Sc", "Sc", "As", "As", "As", "As", "As", "As", "In", "In", "In", "Al", "Al", "Al", "As", "As", "As", "As", "As", "As", "In", "In", "In", "Al", "As", "Al", "As", "Al", "As", "As", "As", "As", "In", "In", "In", "Al", "As", "Al", "As", "Al", "As", "As", "As", "As", "In", "In", "In", "Al", "As", "Al", "As", "Al", "As", "As", "As", "As", "In", "In", "In", "Al", "Al", "Al", "As", "As", "As", "As", "As", "As", "Sc", "Sc", "Sc", "Sc", "Sc", "Sc", "Sc", "Ni", "Ni", "Ni", "Ni", "Ni", "Ni", "Ni", "Ni", "Sc", "Sc", "Sc", "Sc", "Sc", "Sc", "Sc", "Sc", "Ni", "Ni", "Ni", "Ni", "Ni", "Ni", "Ni", "Ni", "Sc", "Sc", "Sc", "Sc", "Sc", "Sc", "Sc", "Sc", "Ni", "Ni", "Ni", "Ni", "Ni", "Ni", "Ni", "Ni"], "cartesian_positions_angstrom": [[-6.194, 3.028, -15.724], [-9.444, 5.972, -15.653], [-6.19, 6.044, -15.641], [-3.017, 6.006, -15.674], [-3.039, 3.014, -15.57], [-0.016, 5.967, -15.45], [0.042, 2.887, -15.37], [-9.268, 3.02, -15.252], [-7.536, 4.656, -14.091], [-4.514, 1.555, -14.106], [-4.699, 4.544, -14.094], [-11.122, 4.456, -13.948], [-1.602, 4.396, -13.825], [-1.748, 1.704, -13.642], [-7.924, 1.093, -13.671], [-10.503, 1.48, -13.51], [-6.359, 2.848, -13.111], [-3.213, 5.922, -12.792], [-0.116, 5.882, -12.248], [-9.405, 5.133, -12.325], [-3.558, 3.125, -12.211], [-12.39, 2.997, -12.049], [-6.11, 5.174, -11.899], [-8.145, 2.324, -11.357], [-5.569, 1.75, -11.171], [-10.555, 1.286, -11.081], [-1.925, 1.372, -11.092], [-8.238, 4.602, -9.601], [-0.034, 4.682, -9.558], [-4.185, 4.808, -9.511], [-10.477, 3.103, -9.122], [-2.156, 3.152, -9.118], [-6.06, 3.102, -8.964], [-0.002, 5.881, -7.324], [-8.322, 5.837, -7.327], [-4.127, 5.89, -7.284], [-10.373, 1.313, -7.251], [-2.069, 1.348, -7.251], [-6.244, 1.264, -7.191], [-8.311, 4.554, -5.194], [-4.156, 4.554, -5.194], [0.0, 4.554, -5.194], [-10.389, 2.951, -5.194], [-6.233, 2.951, -5.194], [-2.078, 2.951, -5.194], [-8.311, 0.0, -3.117], [-10.389, 1.348, -3.117], [-4.156, 0.0, -3.117], [-6.233, 1.348, -3.117], [0.0, 0.0, -3.117], [-2.078, 1.348, -3.117], [-8.311, 4.554, -1.039], [-4.156, 4.554, -1.039], [0.0, 4.554, -1.039], [-10.389, 2.951, -1.039], [-6.233, 2.951, -1.039], [-2.078, 2.951, -1.039], [-8.311, 0.0, 1.039], [-10.389, 1.348, 1.039], [-4.156, 0.0, 1.039], [-6.233, 1.348, 1.039], [0.0, 0.0, 1.039], [-2.078, 1.348, 1.039], [-8.311, 4.554, 3.117], [-4.156, 4.554, 3.117], [0.0, 4.554, 3.117], [-10.389, 2.951, 3.117], [-6.233, 2.951, 3.117], [-2.078, 2.951, 3.117], [-8.311, 0.0, 5.194], [-10.389, 1.348, 5.194], [-4.156, 0.0, 5.194], [-6.233, 1.348, 5.194], [0.0, 0.0, 5.194], [-2.078, 1.348, 5.194], [-0.006, 4.45, 7.186], [-4.141, 4.479, 7.211], [-8.319, 4.573, 7.248], [-6.253, 2.946, 7.305], [-10.363, 2.921, 7.318], [-2.086, 2.851, 7.352], [-8.313, 6.092, 9.18], [-12.439, 5.74, 9.211], [-4.217, 5.821, 9.216], [-2.085, 1.255, 9.487], [-10.49, 1.442, 9.581], [-6.168, 1.472, 9.559], [-8.25, 4.312, 10.81], [-12.283, 4.374, 11.285], [-4.253, 4.411, 11.255], [-0.362, 1.777, 11.544], [-3.519, 1.309, 11.977], [-10.086, 5.886, 12.028], [-6.532, 5.959, 12.005], [-6.402, 2.924, 12.034], [-9.92, 2.856, 12.089], [-2.164, 4.185, 12.842], [-0.353, 5.802, 13.066], [-8.224, 4.46, 13.405], [-8.194, 1.473, 13.581], [-4.969, 4.546, 13.664], [-1.815, 1.637, 13.763], [-11.071, 4.363, 13.856], [-11.223, 1.551, 13.913], [-5.183, 1.488, 13.872], [-6.631, 3.042, 15.272], [-9.642, 5.902, 15.328], [-3.416, 5.963, 15.294], [-6.626, 5.904, 15.322], [-0.362, 3.021, 15.336], [-3.532, 2.999, 15.4], [-9.598, 2.987, 15.41], [-0.322, 5.941, 15.587], [-11.201, 1.549, 16.956], [-8.083, 1.488, 16.98], [-5.088, 1.496, 16.863], [-1.928, 1.554, 17.011], [-11.182, 4.433, 17.058], [-8.087, 4.491, 17.116], [-5.08, 4.505, 17.027], [-1.954, 4.455, 17.077], [-9.676, 5.952, 18.633], [-6.582, 5.984, 18.753], [-3.494, 5.971, 18.566], [-0.325, 5.964, 18.697], [-9.645, 2.96, 18.69], [-6.581, 2.975, 18.593], [-3.508, 2.984, 18.64], [-0.312, 2.988, 18.58], [-11.154, 1.485, 20.332], [-8.224, 1.427, 20.449], [-5.074, 1.537, 20.38], [-1.887, 1.55, 20.266], [-11.174, 4.472, 20.187], [-8.167, 4.502, 20.248], [-5.087, 4.477, 20.185], [-1.885, 4.468, 20.167]]}, "structure_relaxed_in_r2scan": {"lattice_angstrom": [[0.0, 5.901, 0.0], [-12.467, 0.0, 0.0], [2.723, 2.995, 37.613]], "species": ["Sc", "Sc", "Sc", "Sc", "Sc", "Sc", "Sc", "Sc", "Ni", "Ni", "Ni", "Ni", "Ni", "Ni", "As", "Ni", "Ni", "Al", "Sc", "Sc", "Sc", "Sc", "Sc", "Sc", "As", "As", "As", "As", "As", "As", "In", "In", "In", "Al", "Al", "Al", "As", "As", "As", "As", "As", "As", "In", "In", "In", "Al", "As", "Al", "As", "Al", "As", "As", "As", "As", "In", "In", "In", "Al", "As", "Al", "As", "Al", "As", "As", "As", "As", "In", "In", "In", "Al", "As", "Al", "As", "Al", "As", "As", "As", "As", "In", "In", "In", "Al", "Al", "Al", "As", "As", "As", "As", "As", "As", "Sc", "Sc", "Sc", "Sc", "Sc", "Sc", "Sc", "Ni", "Ni", "Ni", "Ni", "Ni", "Ni", "Ni", "Ni", "Sc", "Sc", "Sc", "Sc", "Sc", "Sc", "Sc", "Sc", "Ni", "Ni", "Ni", "Ni", "Ni", "Ni", "Ni", "Ni", "Sc", "Sc", "Sc", "Sc", "Sc", "Sc", "Sc", "Sc", "Ni", "Ni", "Ni", "Ni", "Ni", "Ni", "Ni", "Ni"], "cartesian_positions_angstrom": [[-6.211, 2.904, -15.681], [-9.406, 5.93, -15.617], [-6.176, 5.854, -15.856], [-2.988, 5.896, -15.738], [-3.068, 2.913, -15.569], [0.001, 5.919, -15.493], [0.033, 2.901, -15.546], [-9.304, 2.988, -15.084], [-7.496, 4.565, -14.042], [-4.597, 1.261, -14.174], [-4.625, 4.569, -14.174], [-11.181, 4.445, -13.876], [-1.531, 4.344, -13.857], [-1.523, 1.615, -13.704], [-7.56, 1.094, -13.802], [-11.111, 1.484, -13.691], [-6.083, 2.907, -13.064], [-3.076, 5.85, -12.816], [-0.074, 5.87, -12.091], [-9.313, 5.394, -12.463], [-3.593, 3.006, -12.293], [-12.448, 3.019, -11.99], [-5.982, 5.3, -11.993], [-8.096, 2.579, -11.596], [-5.638, 1.794, -11.031], [-10.467, 1.415, -11.208], [-1.945, 1.362, -11.078], [-8.305, 4.679, -9.619], [-0.03, 4.633, -9.483], [-4.21, 4.835, -9.49], [-10.423, 3.079, -9.16], [-2.204, 3.171, -9.143], [-6.161, 3.197, -8.94], [-0.016, 5.888, -7.324], [-8.334, 5.853, -7.351], [-4.153, 5.922, -7.293], [-10.392, 1.315, -7.248], [-2.081, 1.362, -7.254], [-6.273, 1.294, -7.186], [-8.311, 4.554, -5.194], [-4.156, 4.554, -5.194], [0.0, 4.554, -5.194], [-10.389, 2.951, -5.194], [-6.233, 2.951, -5.194], [-2.078, 2.951, -5.194], [-8.311, 0.0, -3.117], [-10.389, 1.348, -3.117], [-4.156, 0.0, -3.117], [-6.233, 1.348, -3.117], [0.0, 0.0, -3.117], [-2.078, 1.348, -3.117], [-8.311, 4.554, -1.039], [-4.156, 4.554, -1.039], [0.0, 4.554, -1.039], [-10.389, 2.951, -1.039], [-6.233, 2.951, -1.039], [-2.078, 2.951, -1.039], [-8.311, 0.0, 1.039], [-10.389, 1.348, 1.039], [-4.156, 0.0, 1.039], [-6.233, 1.348, 1.039], [0.0, 0.0, 1.039], [-2.078, 1.348, 1.039], [-8.311, 4.554, 3.117], [-4.156, 4.554, 3.117], [0.0, 4.554, 3.117], [-10.389, 2.951, 3.117], [-6.233, 2.951, 3.117], [-2.078, 2.951, 3.117], [-8.311, 0.0, 5.194], [-10.389, 1.348, 5.194], [-4.156, 0.0, 5.194], [-6.233, 1.348, 5.194], [0.0, 0.0, 5.194], [-2.078, 1.348, 5.194], [-0.008, 4.442, 7.154], [-4.152, 4.463, 7.18], [-8.316, 4.588, 7.254], [-6.261, 2.936, 7.322], [-10.357, 2.926, 7.334], [-2.089, 2.85, 7.362], [-8.307, 6.11, 9.223], [-12.432, 5.73, 9.183], [-4.209, 5.766, 9.216], [-2.097, 1.212, 9.429], [-10.502, 1.441, 9.563], [-6.131, 1.445, 9.532], [-8.252, 4.298, 10.782], [-12.281, 4.4, 11.232], [-4.224, 4.414, 11.264], [-0.4, 1.806, 11.503], [-3.51, 1.376, 11.964], [-10.063, 5.896, 12.044], [-6.531, 5.945, 12.01], [-6.417, 2.923, 12.01], [-9.952, 2.899, 12.112], [-2.12, 4.261, 12.866], [-0.282, 5.857, 13.007], [-8.198, 4.45, 13.417], [-8.2, 1.484, 13.548], [-5.026, 4.52, 13.669], [-1.803, 1.647, 13.738], [-11.05, 4.413, 13.931], [-11.178, 1.551, 13.952], [-5.185, 1.491, 13.854], [-6.619, 3.02, 15.318], [-9.624, 5.917, 15.381], [-3.46, 5.966, 15.317], [-6.627, 5.901, 15.334], [-0.36, 3.013, 15.368], [-3.518, 2.986, 15.36], [-9.579, 2.993, 15.442], [-0.346, 5.956, 15.549], [-11.16, 1.534, 16.98], [-8.079, 1.506, 17.069], [-5.059, 1.502, 16.882], [-2.007, 1.535, 17.019], [-11.169, 4.443, 17.063], [-8.068, 4.466, 17.174], [-5.045, 4.478, 17.04], [-2.017, 4.46, 17.065], [-9.67, 5.949, 18.701], [-6.57, 5.975, 18.738], [-3.515, 5.963, 18.709], [-0.343, 5.939, 18.688], [-9.628, 2.968, 18.776], [-6.547, 2.956, 18.707], [-3.517, 2.974, 18.671], [-0.322, 2.969, 18.604], [-11.215, 1.469, 20.357], [-8.12, 1.461, 20.504], [-5.237, 1.428, 20.551], [-1.798, 1.479, 20.331], [-11.227, 4.476, 20.25], [-8.088, 4.509, 20.335], [-5.206, 4.522, 20.364], [-1.841, 4.465, 20.266]]}}, {"contact_face": "(110)", "contact_strains_percent": [-6.2, -6.6], "area_angstrom2": 49.0, "formula": "Al12As26In10Ni21Sc25", "electron_barrier_eV": 0.09, "hole_barrier_eV": 1.27, "interface_energy_J_per_m2": -0.72, "rough_electron_barriers_at_the_semiconductors_upper_and_lower_faces_from_the_field_in_its_middle_eV": [0.3, -0.11], "k_mesh": [4, 4, 1], "largest_force_eV_per_angstrom": 0.075, "relaxation_settled": true, "thickest_mixed_layer_angstrom": 1.9, "contact_atoms": 46, "contact_atoms_over_3.6_angstrom_from_the_semiconductors": 28, "structure_from_the_learned_potential": {"lattice_angstrom": [[4.156, 5.901, 0.0], [-4.156, 5.901, 0.0], [-2.089, 2.628, 38.655]], "species": ["Ni", "Sc", "Sc", "Ni", "Ni", "Sc", "Sc", "Ni", "Ni", "Ni", "Ni", "Sc", "Sc", "Sc", "As", "As", "Al", "Al", "Sc", "As", "Sc", "As", "As", "As", "In", "In", "Al", "Al", "As", "As", "As", "As", "In", "In", "Al", "As", "Al", "As", "As", "As", "In", "In", "Al", "As", "Al", "As", "As", "As", "In", "In", "Al", "As", "Al", "As", "As", "As", "In", "In", "Al", "Al", "As", "As", "As", "Ni", "As", "Sc", "Sc", "Sc", "Sc", "Ni", "Sc", "Sc", "Sc", "Ni", "Ni", "Sc", "Ni", "Ni", "Sc", "Sc", "Sc", "Sc", "Ni", "Ni", "Ni", "Ni", "Sc", "Sc", "Sc", "Sc", "Ni", "Ni", "Ni", "Ni"], "cartesian_positions_angstrom": [[-2.068, 3.59, -17.445], [-0.019, 8.147, -17.24], [0.037, 2.242, -17.24], [2.086, 3.835, -17.205], [2.083, 6.662, -17.249], [-0.128, 5.116, -16.892], [0.148, 11.018, -16.896], [-2.068, 6.773, -16.916], [-0.138, 6.93, -15.098], [0.168, 1.023, -15.097], [-2.062, 5.589, -14.626], [2.091, 5.851, -14.786], [2.087, 8.893, -14.78], [-2.063, 8.642, -14.653], [0.049, 10.606, -13.528], [-0.023, 4.701, -13.53], [0.052, 7.36, -12.887], [-0.028, 1.464, -12.889], [-2.066, 4.848, -11.702], [-2.067, 7.7, -11.62], [2.089, 4.778, -11.57], [2.089, 7.638, -11.554], [0.005, 10.594, -9.514], [0.014, 4.692, -9.513], [-2.07, 8.845, -9.181], [2.086, 8.896, -9.183], [-0.005, 11.744, -7.302], [0.011, 5.843, -7.302], [2.081, 7.202, -7.25], [-2.074, 7.18, -7.239], [0.0, 10.455, -5.194], [0.0, 4.554, -5.194], [2.078, 2.951, -5.194], [2.078, 8.852, -5.194], [4.156, 5.901, -3.117], [-2.078, 7.249, -3.117], [0.0, 5.901, -3.117], [2.078, 7.249, -3.117], [0.0, 10.455, -1.039], [0.0, 4.554, -1.039], [2.078, 2.951, -1.039], [2.078, 8.852, -1.039], [4.156, 5.901, 1.039], [-2.078, 7.249, 1.039], [0.0, 5.901, 1.039], [2.078, 7.249, 1.039], [0.0, 10.455, 3.117], [0.0, 4.554, 3.117], [2.078, 2.951, 3.117], [2.078, 8.852, 3.117], [4.156, 5.901, 5.194], [-2.078, 7.249, 5.194], [0.0, 5.901, 5.194], [2.078, 7.249, 5.194], [-0.001, 10.394, 7.196], [-0.001, 4.595, 7.315], [-2.114, 8.852, 7.271], [2.11, 8.852, 7.271], [-0.005, 11.782, 9.191], [-0.003, 5.929, 9.416], [-2.14, 7.335, 9.489], [2.128, 7.337, 9.489], [-0.006, 9.98, 10.943], [-0.008, 1.761, 11.08], [-0.004, 4.238, 11.301], [2.278, 5.773, 11.717], [-2.288, 5.771, 11.714], [1.892, 8.596, 12.1], [-1.902, 8.595, 12.097], [-0.008, 6.688, 12.432], [-0.005, 4.823, 14.112], [-0.005, 1.837, 14.104], [-0.005, 10.655, 14.135], [2.086, 6.351, 14.431], [-2.099, 6.348, 14.428], [-0.006, 7.776, 14.638], [-2.065, 3.368, 14.674], [2.053, 3.368, 14.673], [2.175, 7.822, 16.934], [-2.06, 4.892, 16.736], [-2.183, 7.822, 16.935], [2.054, 4.892, 16.737], [-0.005, 0.38, 16.304], [-0.005, 3.416, 16.432], [-0.005, 6.374, 16.774], [-0.005, 9.316, 16.643], [-0.003, 7.82, 19.187], [-0.002, 10.789, 18.922], [-0.002, 1.956, 19.233], [-0.001, 4.841, 19.026], [2.065, 6.378, 19.293], [-2.104, 3.355, 19.379], [-2.072, 6.376, 19.294], [2.096, 3.354, 19.384]]}, "structure_relaxed_in_r2scan": {"lattice_angstrom": [[4.156, 5.901, 0.0], [-4.156, 5.901, 0.0], [-2.09, 2.584, 38.621]], "species": ["Ni", "Sc", "Sc", "Ni", "Ni", "Sc", "Sc", "Ni", "Ni", "Ni", "Ni", "Sc", "Sc", "Sc", "As", "As", "Al", "Al", "Sc", "As", "Sc", "As", "As", "As", "In", "In", "Al", "Al", "As", "As", "As", "As", "In", "In", "Al", "As", "Al", "As", "As", "As", "In", "In", "Al", "As", "Al", "As", "As", "As", "In", "In", "Al", "As", "Al", "As", "As", "As", "In", "In", "Al", "Al", "As", "As", "As", "Ni", "As", "Sc", "Sc", "Sc", "Sc", "Ni", "Sc", "Sc", "Sc", "Ni", "Ni", "Sc", "Ni", "Ni", "Sc", "Sc", "Sc", "Sc", "Ni", "Ni", "Ni", "Ni", "Sc", "Sc", "Sc", "Sc", "Ni", "Ni", "Ni", "Ni"], "cartesian_positions_angstrom": [[-2.071, 3.62, -17.434], [-0.029, 8.199, -17.194], [0.042, 2.297, -17.194], [2.084, 3.884, -17.142], [2.084, 6.729, -17.166], [-0.146, 5.159, -16.905], [0.159, 11.061, -16.906], [-2.071, 6.81, -16.909], [-0.121, 6.955, -15.088], [0.135, 1.052, -15.086], [-2.069, 5.598, -14.582], [2.084, 5.789, -14.802], [2.085, 8.874, -14.737], [-2.073, 8.605, -14.6], [0.042, 10.574, -13.534], [-0.028, 4.672, -13.532], [0.033, 7.229, -12.852], [-0.021, 1.33, -12.851], [-2.071, 4.833, -11.721], [-2.072, 7.759, -11.66], [2.086, 4.816, -11.592], [2.084, 7.715, -11.6], [0.008, 10.571, -9.499], [-0.002, 4.67, -9.499], [-2.075, 8.858, -9.2], [2.081, 8.881, -9.192], [-0.0, 11.74, -7.333], [0.003, 5.838, -7.333], [2.079, 7.193, -7.235], [-2.077, 7.19, -7.236], [0.0, 10.455, -5.194], [0.0, 4.554, -5.194], [2.078, 2.951, -5.194], [2.078, 8.852, -5.194], [4.156, 5.901, -3.117], [-2.078, 7.249, -3.117], [0.0, 5.901, -3.117], [2.078, 7.249, -3.117], [0.0, 10.455, -1.039], [0.0, 4.554, -1.039], [2.078, 2.951, -1.039], [2.078, 8.852, -1.039], [4.156, 5.901, 1.039], [-2.078, 7.249, 1.039], [0.0, 5.901, 1.039], [2.078, 7.249, 1.039], [0.0, 10.455, 3.117], [0.0, 4.554, 3.117], [2.078, 2.951, 3.117], [2.078, 8.852, 3.117], [4.156, 5.901, 5.194], [-2.078, 7.249, 5.194], [0.0, 5.901, 5.194], [2.078, 7.249, 5.194], [-0.003, 10.385, 7.175], [-0.003, 4.63, 7.319], [-2.132, 8.861, 7.293], [2.127, 8.861, 7.293], [-0.006, 11.757, 9.196], [-0.006, 5.969, 9.482], [-2.169, 7.312, 9.456], [2.157, 7.312, 9.457], [-0.006, 9.924, 10.883], [-0.006, 1.764, 11.115], [-0.006, 4.237, 11.284], [2.299, 5.742, 11.695], [-2.31, 5.741, 11.694], [1.878, 8.556, 12.093], [-1.891, 8.556, 12.091], [-0.006, 6.658, 12.392], [-0.006, 4.821, 14.095], [-0.006, 1.857, 14.115], [-0.007, 10.687, 14.181], [2.07, 6.363, 14.395], [-2.084, 6.361, 14.396], [-0.007, 7.793, 14.59], [-2.07, 3.391, 14.636], [2.057, 3.39, 14.636], [2.158, 7.856, 16.891], [-2.059, 4.912, 16.712], [-2.17, 7.856, 16.891], [2.046, 4.912, 16.712], [-0.006, 0.424, 16.343], [-0.006, 3.431, 16.409], [-0.006, 6.407, 16.764], [-0.006, 9.327, 16.597], [-0.006, 7.829, 19.197], [-0.006, 10.779, 18.934], [-0.006, 1.946, 19.17], [-0.006, 4.828, 19.017], [2.054, 6.368, 19.287], [-2.099, 3.363, 19.405], [-2.065, 6.367, 19.288], [2.087, 3.362, 19.407]]}}], "notes_on_the_results": {"notes": ["in cells 1, 2 and 3 the two interfaces together are rich in the semiconductor's anions, as the search could choose among a face's endings and add atoms; a real contact with fewer to draw on could have another barrier", "at electron barriers under 0.08 eV the Fermi level is inside r²SCAN's own conduction band, whose electrons may hold the barrier up", "in all of its cells the two crystals have mixed, so the interface isn't abrupt: the barrier there is that of the mixed layer found, and not of the contact's own crystal and face, and the interface energy includes the heat of that reaction, as far as this thin cell and short search let it go", "the search could add or remove atoms at the chemical potentials given, as if from a reservoir, and the interface energy includes what that gained; had the two crystals been their only source, with pure elements left over or the alloy's proportions shifted, the same cells would give 0.05 J/m², or less if those elements reacted in turn"]}, "run_times": ["structure search with the learned potential PET-MAD, 4 runs (94 to 188 atoms): 325 to 885 s each on 16 vCPUs (AMD EPYC, Intel Xeon).", "r²SCAN relaxation in our DFT code (188 atoms): 507 s on 60 vCPUs (AMD EPYC).", "r²SCAN single point in our DFT code (188 atoms): 440 s on 60 vCPUs (AMD EPYC).", "r²SCAN relaxation in our DFT code, 2 runs (94 to 137 atoms): 87 to 488 s each on 16 vCPUs (AMD EPYC, Intel Xeon).", "r²SCAN single point in our DFT code, 2 runs (94 to 137 atoms): 146 to 219 s each on 16 vCPUs (AMD EPYC)."]}